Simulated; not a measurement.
{"what": "the Si 2p and O 1s XPS lines at a defect", "defect": "a vacancy of O", "place": "3.1 Å into the amorphous SiO₂ from interface 1, amorphous Al₂O₃ under amorphous SiO₂", "stack": "amorphous Al₂O₃ on amorphous SiO₂", "series": ["XPS lines: the O vacancy in a stack of amorphous Al₂O₃ on amorphous SiO₂, by its depth at interface 1, amorphous Al₂O₃ under amorphous SiO₂"], "model": "The clean cell has 235 atoms and is 11.0 × 11.0 Å in the plane. It repeats 11 Å of amorphous Al₂O₃ and 13 Å of amorphous SiO₂, with no vacuum. The periodic stack has 11 Å of amorphous Al₂O₃ and 13 Å of amorphous SiO₂, with two abrupt interfaces and no hydrogen. Both glasses were melted and quenched together, with walls to keep their cations from mixing, on the learned potential NEP89, and then annealed on the learned potential PET-MAD, while a restraint kept the layers from polarising along the normal. This one was chosen from 8 that r²SCAN relaxed, by their energies, gaps, built-in fields and odd coordinations. r²SCAN aged it by keeping whichever of 140 local disturbances lowered it, and relaxed its atoms and its period at a fixed area. It is one model of many possible local structures.", "method": "XPS binding energies by ΔSCF in VASP 6.6.1, with plane waves to 420 eV and PAW potentials, in the screened hybrid HSE06, the meta-GGA r²SCAN and the GGA PBEsol, each self-consistent. A binding energy is the total energy with one core electron taken from one atom, less the ground state's, with the atoms held. The valence electrons relax about the hole. The hole is spherical and has no spin, and the other core electrons are frozen, so there are no multiplets, spin–orbit splittings, satellites or widths. The structures were relaxed beforehand in our DFT code's HSE06. The runs have the one k-point (¼, ¼, ¼). The electron leaves the cell, and the hole's periodic images are removed by this study's own solution of Komsa and Pasquarello's model, with the layers' calculated optical permittivities. That leaves a lone hole at its nearest interface, with the thick layer on each side going on for ever, and with any layer of under 8.5 Å between them as it is. No layer has free carriers. The defect has the lowest form that a search found near its site, from starts that were built by rule or proposed by learned potentials. It's named as it was built, and its bonds show what it became. Only a few of the added and near atoms have a hole. Most near ones were picked for a bond to an added atom or for the largest change of their potential in our DFT code, so they aren't typical. Each charge has the spin that a search for lower electronic states found in our DFT code, and keeps it with the hole. Of the charges that stayed at the defect, those given are up to three that HSE06 has lowest as the Fermi level crosses the gap of amorphous Al₂O₃, with the one at its top, and the neutral one of a bare O vacancy. None under −4 was tried, and those over +4 only for some impurities and added protons. The defect's own images are removed by that model too, with static permittivities, and its cell is lined up with the clean stack at the far atoms. The PAW files are Al_GW, O and Si_GW. VASP's warning from BRMIX comes once, as a charged cell's run starts from neutral atoms' densities, and is harmless there. Where mixing didn't settle, a run went on by direct minimisation, and any error from FEXCP is that first try's.", "known_errors": "Against measurements, this study's HSE06 values (r²SCAN's at metals) were off on average by 0.32 eV (28.4%) in 55 shifts of atoms at interfaces or defects (with the right sign in 50 of the 51 of 0.3 eV or more), 0.33 eV (12.1%) in 16 shifts between layers (with the right sign in 16 of the 16 of 0.3 eV or more) and 0.42 eV (42% of a typical shift of 1 eV) in 38 lines counted from another element's or from a metal's Fermi level. Our marks are 25% with nine right signs in ten for each of the first two groups, and 0.5 eV for the third. By those, the first misses. Without GeO₂'s values, whose miss led us to change Ge's PAW file, the first group was 0.29 eV (26.6%) off, and the first misses. 49 more measured values have no calculated one. A measured peak's assignment to a bonding is itself often inferred, and some were measured on another shell, as Ga's and Ge's 3d. Of the shifts in the first two groups, Si's 36 were 0.20 eV (10.8%) off; O's 12 were 0.50 eV (32.1%) off. As a test of the frozen core, HSE06's shifts between gas molecules were set against all-electron ΔSCF in PySCF: Si 2p was, on average over 5 shifts, 0.26 eV (12%) too large; O 1s was, on average over 15 shifts, 0.02 eV (1%) off. In r²SCAN, a cell of twice the area moved six shifts in three clean stacks by up to 0.04 eV (4% of a shift of 1 eV), and a 4 × 4 mesh of k-points by up to 0.01. A shift between two layers includes this model's interface dipole. Its error can only be judged from the band offsets, which have the functional's own error too. Over this study's defects the size checks average 0.02, 0.03 and 0.07 eV at charges 0, ±1 and ±2 (about 9, 3 and 6% of the initial-state changes), though far-reaching forms have none. At ±3 and ±4, where few have one, the correction for the defect's images averages 0.4 eV (25%). No higher charge has one, so those are the least sure. ", "notes": ["With the defect in charge +2, Si140 lies 1.5 Å from its own site in the clean stack."], "conventions": "A shift is positive where the binding energy is higher, and counts from a layer's mean line in the clean stack: Si 2p from that of the amorphous SiO₂ and O 1s from that of the amorphous Al₂O₃. A mean line is that of the layer's regular inner atoms, with their mean initial state and the mean screening of up to three of them. A shift's initial-state part is that of the core's Kohn–Sham level in the ground state, and its final-state part is the rest, which comes from how the hole is screened. Each binding energy is calculated as a difference from the same line in a gas, and put on an absolute scale by the measured Si 2p at 107.3 eV in SiH₄ (as given in Ozaki, arXiv:1607.05544, 2016) and O 1s at 539.9 eV in H₂O (as given in Huang, J. Chem. Theory Comput., 20, 7990, 2024). A shift uses no measured value. The valence edge of amorphous Al₂O₃ is its bulk's, at the layer's middle in the clean stack, in each functional's own bands, and a crystal's includes spin–orbit coupling. Its distance from this cell's last filled level is our DFT code's, with r²SCAN's for PBEsol. A measurement from the Fermi level is higher by that level's height over the edge. An IAO charge is an atom's charge in our DFT code's intrinsic atomic orbitals, in HSE06, without the hole. Atoms keep their numbers in the clean stack. A depth counts from the plane that divides two layers, which an interface's own atoms can lie on either side of. Interface 1 is amorphous Al₂O₃ under amorphous SiO₂. Interface 2 is amorphous Al₂O₃ over amorphous SiO₂. Added atoms follow the last. A change is an atom's binding energy with the defect, less its own in the clean stack. Places in Å count from the defect's centre, with z across the layers. A size check is what a cell of twice the area, relaxed again, would add to a line's initial-state part, going by the potential at that atom in our DFT code's HSE06. The values don't include it.", "mean_lines_of_the_clean_stack": [{"line": "O 1s", "layer": "amorphous Al₂O₃", "inner_atoms": 36, "of_which_a_hole_counts_in_the_mean": 3, "shift_eV": "the zero", "O 1s binding energy from the valence edge of amorphous Al₂O₃, eV": {"HSE06": 528.57, "r²SCAN": 529.46, "PBEsol": 529.8}, "standard_deviation_of_their_initial_state_shifts_in_PBEsol_eV": 0.51, "slope_of_the_layer's_initial_state_shifts_along_z_in_PBEsol_eV_per_nm": -0.09, "part of the line that is screening by the other layers, in the continuum model, eV": 0.03}, {"line": "Si 2p", "layer": "amorphous SiO₂", "inner_atoms": 17, "of_which_a_hole_counts_in_the_mean": 3, "shift_eV": "the zero", "Si 2p binding energy from the valence edge of amorphous Al₂O₃, eV": {"HSE06": 100.19, "r²SCAN": 101.01, "PBEsol": 101.13}, "standard_deviation_of_their_initial_state_shifts_in_PBEsol_eV": 0.2, "slope_of_the_layer's_initial_state_shifts_along_z_in_PBEsol_eV_per_nm": -0.02, "part of the line that is screening by the other layers, in the continuum model, eV": -0.04}, {"line": "O 1s", "layer": "amorphous SiO₂", "inner_atoms": 33, "of_which_a_hole_counts_in_the_mean": 3, "shift_eV": {"HSE06": 0.68, "r²SCAN": 0.68, "PBEsol": 0.68}, "O 1s binding energy from the valence edge of amorphous Al₂O₃, eV": {"HSE06": 529.25, "r²SCAN": 530.14, "PBEsol": 530.48}, "standard_deviation_of_their_initial_state_shifts_in_PBEsol_eV": 0.16, "slope_of_the_layer's_initial_state_shifts_along_z_in_PBEsol_eV_per_nm": -0.02, "part of the line that is screening by the other layers, in the continuum model, eV": -0.04}], "the_same_atoms_in_the_clean_stack": [{"atom": "Si161", "place": "2.3 Å into the amorphous SiO₂ from interface 1", "bonds_angstrom": {"O107": 1.606, "O195": 1.611, "O226": 1.617, "O122": 1.645}, "iao_charge": 1.82, "Si 2p shift, eV": {"HSE06": 0.11, "r²SCAN": 0.11, "PBEsol": 0.09}, "parts_of_PBEsol's_shift_eV": {"initial_state": 0.2, "final_state": -0.11}}, {"atom": "Si140", "place": "4.2 Å into the amorphous SiO₂ from interface 1", "bonds_angstrom": {"O108": 1.594, "O173": 1.595, "O53": 1.608, "O107": 1.619}, "iao_charge": 1.86, "Si 2p shift, eV": {"HSE06": -0.11, "r²SCAN": -0.1, "PBEsol": -0.1}, "parts_of_PBEsol's_shift_eV": {"initial_state": -0.04, "final_state": -0.06}}, {"atom": "O203", "place": "1.9 Å into the amorphous SiO₂ from interface 1", "bonds_angstrom": {"Si148": 1.612, "Si164": 1.617}, "bond_angles_degrees": [137], "iao_charge": -0.9, "O 1s shift, eV": {"HSE06": 0.92, "r²SCAN": 0.92, "PBEsol": 0.88}, "parts_of_PBEsol's_shift_eV": {"initial_state": 0.33, "final_state": 0.55}}], "with_the_defect": [{"charge": "+2", "net_spin_moment_mu_B": 0, "Fermi levels at which our DFT code's HSE06 has it lowest of the charges that stayed at the defect, in eV over the valence edge of amorphous Al₂O₃ where that layer comes nearest, in a gap of 5.44 eV": [0.0, 1.94], "place": "3.1 Å into the amorphous SiO₂ from interface 1", "new_bonds_angstrom": {"O105–Si140": 1.64, "Si161–O203": 1.83}, "broken_bonds_angstrom": {"Al50–O122": 2.34, "O105–Si158": 4.11}, "atoms_with_a_hole": [{"atom": "Si161", "which": "2.3 Å from the defect's centre", "place": "2.2 Å into the amorphous SiO₂ from interface 1", "bonds_angstrom": {"O122": 1.593, "O195": 1.6, "O226": 1.613, "O203": 1.827}, "iao_charge": 1.82, "Si 2p shift, eV": {"HSE06": 1.94, "r²SCAN": 1.9, "PBEsol": 1.8}, "parts_of_PBEsol's_shift_eV": {"initial_state": 1.95, "final_state": -0.15}, "change_eV": {"HSE06": 1.83, "r²SCAN": 1.79, "PBEsol": 1.71}, "parts_of_PBEsol's_change_eV": {"initial_state": 1.75, "final_state": -0.04}, "size_check_eV": 0.14}, {"atom": "Si140", "which": "3.1 Å from the defect's centre", "place": "4.9 Å into the amorphous SiO₂ from interface 1", "bonds_angstrom": {"O53": 1.597, "O108": 1.611, "O173": 1.617, "O105": 1.636}, "iao_charge": 1.86, "Si 2p shift, eV": {"HSE06": 1.02, "r²SCAN": 1.01, "PBEsol": 0.97}, "parts_of_PBEsol's_shift_eV": {"initial_state": 1.05, "final_state": -0.08}, "change_eV": {"HSE06": 1.12, "r²SCAN": 1.11, "PBEsol": 1.07}, "parts_of_PBEsol's_change_eV": {"initial_state": 1.1, "final_state": -0.03}, "size_check_eV": 0.25}, {"atom": "O203", "which": "4.1 Å from the defect's centre", "place": "2.0 Å into the amorphous SiO₂ from interface 1", "bonds_angstrom": {"Si164": 1.699, "Si148": 1.756, "Si161": 1.827}, "bond_angles_degrees": [86, 116, 146], "iao_charge": -0.84, "O 1s shift, eV": {"HSE06": 3.46, "r²SCAN": 3.43, "PBEsol": 3.29}, "parts_of_PBEsol's_shift_eV": {"initial_state": 2.98, "final_state": 0.31}, "change_eV": {"HSE06": 2.54, "r²SCAN": 2.51, "PBEsol": 2.4}, "parts_of_PBEsol's_change_eV": {"initial_state": 2.64, "final_state": -0.24}, "size_check_eV": 0.1}], "near_atoms_angstrom": {"Si161": [1.61, 1.43, -0.86], "O195": [2.47, 0.33, -0.09], "O53": [-2.11, 1.4, 0.38], "O226": [0.61, 2.57, -0.31], "O122": [1.1, 0.92, -2.28], "O108": [-0.76, 1.01, 2.43], "Si140": [-2.26, 0.86, 1.87], "Si136": [-2.43, 1.71, -1.16], "O173": [-2.62, -0.72, 1.9], "O219": [-1.27, 2.1, -2.28], "O196": [1.42, -1.89, -2.48], "O65": [-2.95, 0.31, -1.76], "Al39": [1.78, -0.39, -3.25], "Al50": [-0.74, 1.06, -3.72], "Si133": [3.89, -0.14, -0.83], "O203": [2.76, 2.84, -1.07], "Si143": [-0.35, 1.88, 3.71]}, "PBEsol's initial-state changes of the near atoms' lines, with no hole, eV": {"Si161 2p": 1.75, "O195 1s": 1.65, "O53 1s": 0.86, "O226 1s": 1.41, "O122 1s": 0.92, "O108 1s": 0.75, "Si140 2p": 1.1, "Si136 2p": 0.91, "O173 1s": 0.98, "O219 1s": 0.92, "O196 1s": 0.74, "O65 1s": 0.65, "Al39 2p": 0.75, "Al50 2p": 0.87, "Si133 2p": 1.16, "O203 1s": 2.64, "Si143 2p": 0.66}}, {"charge": "0", "net_spin_moment_mu_B": 0, "Fermi levels at which our DFT code's HSE06 has it lowest of the charges that stayed at the defect, in eV over the valence edge of amorphous Al₂O₃ where that layer comes nearest, in a gap of 5.44 eV": [1.95, 5.44], "place": "3.1 Å into the amorphous SiO₂ from interface 1", "new_bonds_angstrom": {"Si140–Si161": 2.37}, "atoms_with_a_hole": [{"atom": "Si161", "which": "1.4 Å from the defect's centre", "place": "2.5 Å into the amorphous SiO₂ from interface 1", "bonds_angstrom": {"O226": 1.629, "O195": 1.631, "O122": 1.672, "Si140": 2.369}, "iao_charge": 1.36, "Si 2p shift, eV": {"HSE06": -0.53, "r²SCAN": -0.58, "PBEsol": -0.5}, "parts_of_PBEsol's_shift_eV": {"initial_state": 0.04, "final_state": -0.54}, "change_eV": {"HSE06": -0.64, "r²SCAN": -0.69, "PBEsol": -0.6}, "parts_of_PBEsol's_change_eV": {"initial_state": -0.16, "final_state": -0.44}, "size_check_eV": 0.01}, {"atom": "Si140", "which": "1.3 Å from the defect's centre", "place": "4.1 Å into the amorphous SiO₂ from interface 1", "bonds_angstrom": {"O108": 1.602, "O173": 1.619, "O53": 1.62, "Si161": 2.369}, "iao_charge": 1.45, "Si 2p shift, eV": {"HSE06": -0.67, "r²SCAN": -0.72, "PBEsol": -0.63}, "parts_of_PBEsol's_shift_eV": {"initial_state": -0.13, "final_state": -0.5}, "change_eV": {"HSE06": -0.57, "r²SCAN": -0.62, "PBEsol": -0.53}, "parts_of_PBEsol's_change_eV": {"initial_state": -0.09, "final_state": -0.44}, "size_check_eV": 0.02}, {"atom": "O203", "which": "5.0 Å from the defect's centre", "place": "1.9 Å into the amorphous SiO₂ from interface 1", "bonds_angstrom": {"Si148": 1.608, "Si164": 1.616}, "bond_angles_degrees": [133], "iao_charge": -0.9, "O 1s shift, eV": {"HSE06": 0.83, "r²SCAN": 0.83, "PBEsol": 0.8}, "parts_of_PBEsol's_shift_eV": {"initial_state": 0.26, "final_state": 0.54}, "change_eV": {"HSE06": -0.09, "r²SCAN": -0.09, "PBEsol": -0.08}, "parts_of_PBEsol's_change_eV": {"initial_state": -0.08, "final_state": 0.0}, "size_check_eV": 0.0}], "near_atoms_angstrom": {"Si140": [-0.76, 0.46, 0.99], "Si161": [0.95, 0.84, -0.6], "O173": [-1.46, -0.91, 1.5], "O195": [2.36, 0.13, -0.17], "O53": [-1.86, 1.45, 0.33], "O122": [0.74, 0.6, -2.24], "O108": [-0.18, 1.17, 2.31], "O226": [1.03, 2.46, -0.48], "Si136": [-2.35, 1.78, -1.16], "O219": [-1.24, 2.17, -2.3], "O65": [-2.95, 0.39, -1.75], "O196": [1.55, -1.96, -2.61], "Al39": [1.8, -0.4, -3.28], "Al50": [-0.63, 1.0, -3.62], "Si165": [-2.27, -1.77, 2.63], "Si133": [3.81, 0.0, -0.88], "Si143": [-0.17, 2.04, 3.64], "O203": [3.16, 3.73, -1.15]}, "PBEsol's initial-state changes of the near atoms' lines, with no hole, eV": {"Si140 2p": -0.09, "Si161 2p": -0.16, "O173 1s": 0.07, "O195 1s": 0.1, "O53 1s": 0.12, "O122 1s": 0.01, "O108 1s": 0.0, "O226 1s": -0.08, "Si136 2p": 0.01, "O219 1s": -0.04, "O65 1s": 0.07, "O196 1s": -0.07, "Al39 2p": 0.02, "Al50 2p": 0.0, "Si165 2p": 0.09, "Si133 2p": 0.07, "Si143 2p": 0.01}}], "agreement_of_the_functionals_on_the_changes": {"margin": 0.1, "all methods": {"on_each_atom's_sign": {"agree": 5, "disagree": 0, "too_close_to_tell": 1}, "on_each_pair's_order": {"agree": 14, "disagree": 0, "too_close_to_tell": 1}}, "r²SCAN against HSE06": {"on_each_atom's_sign": {"agree": 5, "disagree": 0, "too_close_to_tell": 1}, "on_each_pair's_order": {"agree": 14, "disagree": 0, "too_close_to_tell": 1}, "mean_difference": -0.03, "mean_absolute_difference_as_percent_of_the_mean_size": 2.7, "mean_absolute_difference_in_changes_between_atoms_as_percent_of_their_mean_size": 1.6}, "PBEsol against HSE06": {"on_each_atom's_sign": {"agree": 5, "disagree": 0, "too_close_to_tell": 1}, "on_each_pair's_order": {"agree": 14, "disagree": 0, "too_close_to_tell": 1}, "mean_difference": -0.0367, "mean_absolute_difference_as_percent_of_the_mean_size": 5.9, "mean_absolute_difference_in_changes_between_atoms_as_percent_of_their_mean_size": 5.9}}, "median minutes for one hole on 32 CPUs, with each functional starting from the last one's orbitals": {"PBEsol": 2.8, "r²SCAN": 3.2, "HSE06": 12.6}, "run_times": ["single points of the ground state in VASP, in PBEsol, then r²SCAN, then HSE06, 3 runs (234 to 235 atoms): 1,236 to 1,848 s each on 32 vCPUs (AMD EPYC).", "single points with a core hole in VASP, in PBEsol, then r²SCAN, then HSE06, 18 runs (234 to 235 atoms): 719 to 1,734 s each on 32 vCPUs (AMD EPYC, Intel Xeon)."]}